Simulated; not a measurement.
{"formula": "C22H24O16Sm2", "space_group": "P-1", "property": "Bader charges", "method": {"name": "r²SCAN+rVV10, with Bader's analysis of the density", "program": "our DFT code", "known_error": "In our tests on ten compounds of lanthanides with 4f in the core, our DFT code's charge on the lanthanide was 0.03 to 0.08 e higher than VASP's, and no other element's differed by more."}, "notes": ["Sites are numbered by element in the order of the structure's list, and are given only where an element's atoms differ by 0.05 e or more.", "A Bader charge is not an oxidation state: in a salt it's usually smaller, and in an alloy it also counts how the atoms share the space.", "Our own script averages the atoms' charges, and gives any maximum of the density on a bond between two like atoms of a non-metal or metalloid to those atoms.", "The remaining notes are on the crystal's structure and ground state.", "Sm is calculated as trivalent, with its 4f electrons held in the core, so their moment and levels are left out. Its PAW file is pslibrary's, regenerated with an added f projector that was set by agreement with VASP.", "Sm's empty 4f level may really lie below the conduction band, and narrow the gap.", "The gap in r²SCAN+rVV10 is usually too narrow, unless a real 4f level lies inside it."], "caution": "The crystal's structure or ground state is in some doubt; see the notes after the results.", "values": {"mean_charges_e": {"Sm": 2.34, "H": 0.25, "C": 0.45, "O": -1.29}, "charges_of_unlike_sites_e": {"H1": 0.07, "H2": 0.65, "H3": 0.08, "H4": 0.02, "H5": 0.02, "H6": 0.63, "H7": 0.06, "H8": 0.64, "H9": 0.04, "H10": 0.13, "H11": 0.06, "H12": 0.63, "C1": 0.03, "C2": 0.0, "C3": 1.74, "C4": -0.03, "C5": 1.67, "C6": -0.02, "C7": -0.01, "C8": -0.04, "C9": -0.04, "C10": -0.03, "C11": 1.66}, "mean_basin_volumes_Å3": {"Sm": 14.5, "H": 5.0, "C": 8.8, "O": 15.8}}, "structure": {"cell": {"a": 6.776, "b": 10.096, "c": 10.38, "alpha": 90.84, "beta": 107.31, "gamma": 111.99}, "sites": [["Sm", "2i", 0.2417, 0.4107, 0.0795], ["H", "2i", 0.0734, 0.667, 0.6853], ["H", "2i", 0.0868, 0.8587, 0.1273], ["H", "2i", 0.0937, 0.8661, 0.3456], ["H", "2i", 0.1136, 0.4016, 0.5682], ["H", "2i", 0.1383, 0.5939, 0.4178], ["H", "2i", 0.2143, 0.7519, 0.122], ["H", "2i", 0.2354, 0.8406, 0.5888], ["H", "2i", 0.224, 0.121, 0.9878], ["H", "2i", 0.3272, 0.655, 0.6776], ["H", "2i", 0.3596, 0.3252, 0.4522], ["H", "2i", 0.4313, 0.0562, 0.7645], ["H", "2i", 0.4215, 0.2361, 0.9502], ["C", "2i", 0.0224, 0.4711, 0.5683], ["C", "2i", 0.1614, 0.5954, 0.6875], ["C", "2i", 0.1228, 0.1127, 0.2377], ["C", "2i", 0.1839, 0.9607, 0.4227], ["C", "2i", 0.194, 0.543, 0.8234], ["C", "2i", 0.2172, 0.097, 0.3837], ["C", "2i", 0.2623, 0.9465, 0.5591], ["C", "2i", 0.3324, 0.219, 0.4819], ["C", "2i", 0.3735, 0.0677, 0.6577], ["C", "2i", 0.4101, 0.2046, 0.6191], ["C", "2i", 0.4709, 0.6642, 0.278], ["O", "2i", 0.0389, 0.0051, 0.1479], ["O", "2i", 0.0619, 0.5368, 0.8893], ["O", "2i", 0.0686, 0.7589, 0.1023], ["O", "2i", 0.1315, 0.2373, 0.2138], ["O", "2i", 0.3488, 0.2153, 1.0206], ["O", "2i", 0.3515, 0.5002, 0.8739], ["O", "2i", 0.4146, 0.6784, 0.1505], ["O", "2i", 0.4221, 0.5412, 0.3137]], "relaxed_in": "r²SCAN+rVV10", "starting_structure": "a measured one from the Crystallography Open Database"}, "ground_state": {"method": "r²SCAN+rVV10", "program": "our DFT code", "energy_above_hull_meV_per_atom": 113, "magnetic_order_without_4f_moments": "none"}, "notes_on_the_results": {"notes": ["The basins leave out 5% of the cell, where the density is under 0.001 electrons per bohr³.", "The remaining notes are on the crystal's structure and ground state.", "The crystal's relaxation moved far from the starting structure.", "Its volume ends 5% smaller than in the measured structure from which it began. The calculation leaves out thermal and zero-point expansion."]}, "run_times": {"this_property": ["Our DFT code, r²SCAN+rVV10 single point with Bader charges (64 atoms, 72 k-points): 60 s on 16 vCPUs (AMD EPYC)."]}}